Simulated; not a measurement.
{"molecule": "HfEt(NMe2)2", "what": "The cross section and rate for the ionisation of bis(dimethylamido)(ethyl)hafnium by electrons, with its polarisability, in the gas", "formula": "C6H17HfN2", "ligands": {"Et": "ethyl", "NMe2": "dimethylamido"}, "about": "Each species is calculated as one molecule in vacuum, in its lowest form found. Molecules are chosen to fill series, and some have never been made.", "series": ["The ions of Hf(NMe2)2X, in the gas", "The ions of HfEt(NMe2)ₙ, in the gas"], "method": {"structure": "The lowest form found of the neutral, a doublet, from starts that the learned potential OrbMol-v2 proposed. It was relaxed in ωB97X-D3(BJ), in PySCF.", "cross_section": "The binary-encounter-Bethe (BEB) model of Kim and Rudd (Phys. Rev. A 50, 3954), a formula with no fitted constant, on the binding and kinetic energies of Hartree–Fock orbitals from PySCF 2.15.1. Those are in def2-TZVP. The level with the largest share (100%) of the orbital that ωB97X-D3(BJ)'s ion lacks is moved to ωB97M-V's vertical ionisation energy, as is any that lies above that, and the others keep Hartree–Fock's energies, which are often too deep. The rates depend strongly on those levels, so they're rougher than the peak. It's the total over all the ions that a collision gives, but leaves out excitation followed by autoionisation. Orbitals of like energies are listed together. Atoms beyond Ne have that basis uncontracted, and SBKJC core potentials, after Huo and Kim (Chem. Phys. Lett. 319, 576). Ionisation from those cores is left out.", "on_G₀W₀'s_levels": "The same sum, on ωB97X-D3(BJ)'s orbitals in that basis, with their binding energies from PySCF's G₀W₀ (density-fitted, by analytic continuation), and with no level moved. Each estimates a band of the photoelectron spectrum, without spin–orbit coupling, though beyond about 20 eV a real band often breaks up into satellites. Levels that DFT puts deeper than 40 eV only keep DFT's energies, and are marked so. A level's make-up is Löwdin's, in the free atoms' orbitals. Each spin has levels of its own, which only roughly stand for the ion's multiplets.", "dipole_and_polarisability": "ωB97M-V without its VV10 term, in PySCF, with all electrons in x2c-TZVPPall and diffuse functions. The polarisability is the electronic part alone, from the dipole in small static fields."}, "checks_against_measurements": ["On 1 measured peak cross section of a transition metal's compound, BEB on Hartree–Fock's levels is off by 0.30 Å² (2.0%), but that is too few to judge. BEB on G₀W₀'s levels is off by 9.7%.", "The rates, and the cross sections away from the peak, aren't checked.", "On 23 measured first photoelectron bands of transition metals' compounds (mostly closed shells), G₀W₀ is off by a mean of 0.25 eV (2.6%) and at most 0.7 eV, which passes the limit of 5% that was set beforehand. Their deeper levels aren't checked.", "On 16 measured polarisabilities (of hydrides, halides, three metallocenes and OsO4), ωB97M-V is off by a mean of 0.31 Å³ (3.6%), which passes the limit of 6% that was set beforehand, as do its trends. It had no case like this one, so this counts as unchecked."], "vertical_ionisation_energy_eV": {"ωB97M-V": 5.72, "PBE0-D3(BJ)": 5.73, "r²SCAN-D4": 5.81, "B2GP-PLYP-D3(BJ)": 5.66}, "Hartree–Fock_orbitals_[binding_eV,kinetic_eV,electrons]": [[6.6, 22.8, 1, "moved to the ionisation energy"], [9.0, 37.8, 1], [9.3, 38.7, 2], [9.6, 32.2, 2], [9.6, 39.2, 1], [12.1, 42.9, 2], [12.6, 39.9, 2], [12.8, 26.9, 2], [13.3, 32.2, 2], [13.7, 34.0, 2], [14.1, 33.0, 2], [14.6, 27.3, 4], [15.1, 25.8, 2], [15.7, 23.5, 2], [16.2, 33.7, 4], [16.7, 25.9, 4], [16.7, 29.1, 2], [17.4, 27.8, 2], [21.9, 34.0, 2], [22.3, 39.3, 4], [25.8, 36.7, 4], [26.9, 34.2, 2], [31.8, 47.0, 4], [43.1, 43.6, 2], [44.0, 42.6, 4], [80.2, 33.0, 2], [305.6, 436.0, 12], [422.4, 601.9, 4]], "BEB_cross_section_Å²": {"8 eV": 0.709, "10 eV": 1.46, "12 eV": 2.72, "15 eV": 5.11, "20 eV": 10.6, "30 eV": 18.5, "50 eV": 25.0, "70 eV": 26.3, "100 eV": 25.4, "200 eV": 20.1, "500 eV": 11.7, "1000 eV": 7.09}, "its_peak": {"eV": 72, "Å²": 26.3}, "BEB_rate_coefficient_for_Maxwellian_electrons_m³_per_s": {"kT = 2 eV": {"value": 2.1e-15, "with_the_methods'_highest_and_lowest_ionisation_energies": [2e-15, 2.1e-15]}, "kT = 3 eV": {"value": 9.6e-15, "with_the_methods'_highest_and_lowest_ionisation_energies": [9.3e-15, 9.8e-15]}, "kT = 5 eV": {"value": 4.5e-14, "with_the_methods'_highest_and_lowest_ionisation_energies": [4.4e-14, 4.5e-14]}, "kT = 10 eV": {"value": 2e-13, "with_the_methods'_highest_and_lowest_ionisation_energies": [2e-13, 2e-13]}}, "on_G₀W₀'s_levels": {"G₀W₀_levels_[binding_eV,kinetic_eV,electrons,make-up]": [[5.8, 23.1, 1, "66% Hf 5d, 31% Hf 6s"], [8.3, 39.9, 2, "70% N 2p"], [8.6, 39.1, 2, "60% N 2p"], [8.8, 33.0, 2, "64% C 2p"], [11.0, 44.6, 2, "44% N 2p, 20% C 2p"], [11.4, 41.0, 2, "42% N 2p, 23% C 2p"], [12.0, 27.5, 2, "50% C 2p, 47% H 1s"], [12.4, 32.9, 2, "71% C 2p, 22% H 1s"], [12.9, 34.4, 2, "54% C 2p, 33% H 1s"], [13.2, 33.3, 2, "55% C 2p, 30% H 1s"], [13.8, 28.0, 4, "59% C 2p, 38% H 1s"], [14.1, 26.4, 2, "63% C 2p, 29% H 1s"], [14.7, 24.0, 2, "63% C 2p, 32% H 1s"], [15.0, 34.9, 4, "48% C 2p, 28% N 2p"], [15.4, 26.2, 4, "52% C 2p, 26% H 1s"], [15.4, 29.2, 2, "51% C 2p, 26% H 1s"], [16.0, 27.7, 2, "47% C 2p, 23% H 1s"], [19.4, 35.0, 2, "36% H 1s, 35% C 2s"], [19.8, 40.2, 4, "32% H 1s, 23% C 2s"], [22.8, 37.9, 4, "48% C 2s, 32% H 1s"], [23.3, 35.1, 2, "60% C 2s, 30% H 1s"], [27.0, 47.6, 4, "41% N 2s, 27% C 2s"], [39.1, 43.1, 5, "97% Hf 5p"], [39.4, 42.5, 1, "95% Hf 5p"], [71.9, 33.5, 2, "97% Hf 5s", "DFT's"], [279.6, 435.5, 12, "99% C 1s", "DFT's"], [391.4, 601.4, 4, "100% N 1s", "DFT's"]], "BEB_cross_section_Å²": {"8 eV": 0.668, "10 eV": 1.95, "12 eV": 3.51, "15 eV": 6.71, "20 eV": 13.2, "30 eV": 22.2, "50 eV": 28.9, "70 eV": 30.0, "100 eV": 28.8, "200 eV": 22.4, "500 eV": 13.0, "1000 eV": 7.84}, "its_peak": {"eV": 69, "Å²": 30.0}, "BEB_rate_coefficient_for_Maxwellian_electrons_m³_per_s": {"kT = 2 eV": 2.5e-15, "kT = 3 eV": 1.2e-14, "kT = 5 eV": 5.6e-14, "kT = 10 eV": 2.4e-13}, "agreement": "Its first level, at 5.78 eV, is 1% above ωB97M-V's vertical ionisation energy. Its peak is 14% above that on Hartree–Fock's levels, and its rate at kT = 3 eV is 25% above theirs."}, "in_ωB97M-V": {"dipole_moment_D": 1.04, "mean_polarisability_Å³": 22.8}, "atoms_in_ωB97X-D3(BJ)_Å": "Hf 0.000 0.000 0.000; C 3.160 -0.593 -0.907; C 1.994 -1.022 -0.008; H 2.891 -0.653 -1.975; H 4.064 -1.213 -0.772; H 3.460 0.451 -0.710; H 1.743 -2.089 -0.196; H 2.308 -0.995 1.059; C -1.615 2.365 -1.335; N -0.404 1.586 -1.204; C 0.659 2.039 -2.083; H -2.396 1.990 -0.653; H -2.025 2.320 -2.363; H -1.447 3.432 -1.090; H 0.948 3.088 -1.877; H 0.371 1.971 -3.150; H 1.564 1.420 -1.950; C -2.709 -0.364 1.554; N -1.348 -0.784 1.300; C -0.948 -1.921 2.110; H -3.437 -1.170 1.337; H -2.856 -0.058 2.608; H -2.975 0.499 0.921; H 0.094 -2.211 1.888; H -1.002 -1.696 3.193; H -1.583 -2.808 1.918", "run_times": ["ωB97X-D3(BJ) relaxations of a neutral species, with its vibrations, and its single points in four functionals and with spin–orbit coupling, and its ions at that structure, its Hartree–Fock orbitals and its dipole in small fields, in PySCF (26 atoms): 1,899 s on 16 vCPUs (AMD EPYC).", "ωB97X-D3(BJ) single points of a neutral and its cation, with the neutral's Hartree–Fock orbitals and G0W0 levels, in PySCF (26 atoms): 486 s on 16 vCPUs (AMD EPYC)."]}